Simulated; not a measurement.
{"material": "amorphous Hf₄₄Al₃₂Si₂₄ oxide", "family": "amorphous high-κ oxides", "design": {"base": "Hf", "second": "Si", "second_percent": 24, "third": "Al", "third_percent": 32, "fourth": null, "fourth_percent": 0, "nitrogen": 0}, "nominal_atomic_percent": {"Al": 11.27, "Hf": 15.49, "O": 64.79, "Si": 8.45}, "method": "One cell of this glass, which learned potentials quenched from the melt and DFT then relaxed. One cell's values scatter about the glass's. Springs kept the hot anions from pairing. So fast a quench leaves more disorder than a real glass has, and the composition may really crystallise or unmix. VASP then calculated the cells in r²SCAN+rVV10 at one k-point, without spin. A cell counts as relaxed if no force is over 0.15 eV/Å. A learned potential proposes how the ions follow a strain or a field, and directions in which it slides are pinned. That can leave one cell's modulus a fifth too high. The moduli are Voigt's averages, an upper bound. Neighbours are counted within 1.32 times the cation's usual distance to its three nearest anions, and their means are over the cations. The mean bond length averages each kind of bond's median. The formation energy is from the elements' crystals and molecules, whose runs had their own cutoff and k-meshes, with no correction. The electrons' responses are plain r²SCAN's. The spectrum is of independent electrons on a finer mesh, with the empty bands raised by HSE06's shift. Tauc's line is fitted where α is 30,000 to 200,000 per cm, and no gap is given where it ends well below the cells' lowest transitions. The index is at 633 nm, from ε∞ in a finite field, with that spectrum's dispersion.", "check_against_measurements": {"summary": "Against measurements on dense films and bulk glasses of oxides and oxynitrides, this method's mean error, and its root-mean-square error in a change, were: density 1% low and 5% (45 cases); Young's modulus 18% low and 21% (29 cases); index 1% high and 3% (34 cases); dielectric constant κ 3% low and 37% (76 cases); Tauc gap 13% low and 23% (31 cases, and 1 with no value). Over amorphous materials of all sorts, they were 1% high and 2% for 50 bond lengths, and 1% high and 13% for 53 coordination numbers. No formation energy or thermal conductivity was compared.", "properties": {"density": {"bar": "met", "least_change_taken_as_resolved": "12%"}, "Young's modulus": {"bar": "missed, with an error in a change of 21% (23% among films), against a bar of 11% and 64% for predicting no change", "least_change_taken_as_resolved": "26%"}, "refractive index": {"bar": "missed, with an error in a change of 4.1% among films, against a bar of 3.5% and 19% for predicting no change", "least_change_taken_as_resolved": "7%"}, "dielectric constant κ": {"bar": "missed, with an error in a change of 37% (45% among films), against a bar of 15% and 90% for predicting no change", "least_change_taken_as_resolved": "57%"}, "Tauc gap": {"bar": "missed, with an error in a change of 23%, against a bar of 9% and 39% for predicting no change", "least_change_taken_as_resolved": "26%"}, "mean bond length": {"bar": "missed, with an error in a change of 2.7% among films, against a bar of 2% and 22% for predicting no change", "least_change_taken_as_resolved": "4%"}, "mean coordination number": {"bar": "missed, with an error in a change of 13% (15% among films), against a bar of 10% and 69% for predicting no change", "least_change_taken_as_resolved": "17%"}}}, "atoms_in_the_cell": {"Al": 12, "Hf": 16, "O": 66, "Si": 8}, "density_g_per_cm3": 5.633, "mean_coordination": 5.083, "mean_bond_length_angstrom": 1.928, "formation_energy_ev_per_atom": -3.337, "failures": ["It gave no elastic constants. They came out unstable, which this method's noise can cause."], "structure_from_the_learned_potential": {"cubic_cell_side_angstrom": 10.982, "positions_angstrom": {"Al": [[0.572, 10.79, 1.344], [1.693, 10.972, 4.482], [7.442, 7.537, 6.077], [4.747, 5.978, 9.814], [1.285, 8.966, 10.073], [7.499, 10.385, 8.02], [6.389, 2.348, 10.626], [4.25, 4.066, 1.303], [3.091, 1.457, 7.001], [6.202, 5.86, 3.589], [10.163, 2.593, 6.943], [9.941, 0.547, 9.787]], "Hf": [[9.405, 3.693, 9.916], [1.027, 10.645, 7.623], [4.572, 6.165, 6.877], [5.3, 3.212, 4.642], [4.052, 9.255, 8.267], [2.597, 8.957, 2.433], [8.426, 9.478, 0.512], [1.671, 5.522, 0.535], [9.608, 9.637, 5.531], [8.101, 4.684, 6.104], [1.539, 2.94, 4.339], [1.356, 5.412, 6.383], [3.646, 1.22, 1.787], [3.136, 5.775, 3.526], [1.847, 2.296, 10.236], [8.821, 7.327, 2.889]], "O": [[5.655, 2.311, 9.059], [9.334, 3.896, 7.906], [2.435, 4.361, 2.046], [8.138, 4.99, 10.662], [8.546, 10.435, 9.458], [9.322, 7.646, 0.677], [5.098, 4.781, 8.498], [6.006, 3.904, 0.577], [8.268, 9.152, 2.397], [6.067, 6.473, 10.78], [10.358, 5.977, 2.428], [0.351, 10.388, 9.55], [3.617, 5.438, 0.027], [0.96, 10.215, 2.985], [1.534, 9.401, 0.737], [4.349, 7.265, 8.662], [2.977, 5.025, 7.247], [0.487, 10.345, 5.654], [1.103, 5.258, 4.296], [7.544, 0.831, 7.087], [8.833, 2.635, 5.732], [3.963, 9.905, 10.191], [6.617, 6.176, 6.789], [2.206, 6.977, 2.042], [4.635, 8.329, 6.301], [4.832, 5.319, 2.502], [6.502, 9.381, 0.197], [5.895, 10.226, 8.789], [6.915, 4.374, 4.343], [9.465, 5.139, 4.7], [5.622, 0.84, 0.255], [4.055, 7.773, 3.586], [2.828, 9.603, 4.579], [4.852, 5.698, 4.919], [2.607, 7.003, 5.518], [9.929, 10.89, 0.647], [2.381, 1.341, 3.403], [10.402, 1.032, 7.762], [4.738, 2.667, 2.711], [10.737, 2.139, 10.165], [1.602, 4.164, 10.041], [2.057, 8.954, 8.497], [1.868, 1.37, 5.731], [10.873, 3.34, 3.244], [7.243, 7.168, 4.336], [6.422, 1.61, 4.796], [3.623, 2.644, 0.288], [9.406, 7.205, 9.189], [7.318, 5.946, 2.082], [0.744, 7.315, 10.46], [3.946, 10.27, 1.98], [10.548, 5.248, 10.865], [3.243, 10.687, 7.097], [8.71, 0.219, 4.788], [8.127, 2.253, 10.372], [9.852, 8.152, 4.371], [10.381, 8.924, 7.375], [3.23, 3.879, 4.601], [4.335, 2.621, 6.78], [0.37, 6.461, 7.651], [2.094, 1.451, 8.452], [8.965, 6.739, 6.648], [1.694, 1.091, 0.9], [6.517, 3.565, 6.72], [0.549, 3.511, 6.21], [7.76, 9.15, 6.686]], "Si": [[7.808, 1.312, 5.577], [5.418, 3.293, 7.863], [10.033, 7.365, 7.696], [10.59, 4.9, 3.583], [10.159, 6.786, 10.559], [6.887, 5.365, 0.592], [5.492, 10.382, 10.464], [3.581, 8.265, 5.063]]}}, "structure_relaxed_by_dft": {"cubic_cell_side_angstrom": 10.955, "positions_angstrom": {"Al": [[0.59, 10.755, 1.346], [1.709, 0.004, 4.463], [7.446, 7.521, 6.055], [4.675, 5.963, 9.835], [1.268, 8.932, 10.054], [7.488, 10.356, 8.008], [6.35, 2.349, 10.619], [4.199, 4.073, 1.312], [3.094, 1.455, 6.981], [6.203, 5.853, 3.575], [10.133, 2.583, 6.916], [9.901, 0.53, 9.795]], "Hf": [[9.355, 3.663, 9.872], [1.018, 10.626, 7.603], [4.605, 6.146, 6.898], [5.268, 3.235, 4.64], [4.031, 9.229, 8.252], [2.613, 8.936, 2.438], [8.393, 9.456, 0.572], [1.569, 5.511, 0.625], [9.608, 9.606, 5.475], [8.1, 4.686, 6.04], [1.556, 2.939, 4.289], [1.373, 5.391, 6.367], [3.668, 1.216, 1.75], [3.136, 5.779, 3.547], [1.826, 2.299, 10.206], [8.865, 7.241, 2.889]], "O": [[5.653, 2.283, 9.034], [9.305, 3.89, 7.864], [2.407, 4.326, 2.102], [8.07, 4.99, 10.563], [8.513, 10.397, 9.459], [9.249, 7.599, 0.665], [5.092, 4.768, 8.523], [5.963, 3.904, 0.577], [8.267, 9.071, 2.451], [5.997, 6.476, 10.801], [10.493, 5.943, 2.302], [0.335, 10.355, 9.529], [3.543, 5.45, 0.086], [0.972, 10.197, 2.985], [1.542, 9.36, 0.744], [4.31, 7.242, 8.667], [2.996, 5.009, 7.229], [0.49, 10.355, 5.626], [1.092, 5.232, 4.287], [7.526, 0.83, 7.064], [8.804, 2.647, 5.693], [3.927, 9.893, 10.174], [6.639, 6.171, 6.8], [2.211, 6.959, 2.072], [4.626, 8.296, 6.313], [4.82, 5.299, 2.522], [6.47, 9.369, 0.251], [5.884, 10.179, 8.788], [6.899, 4.365, 4.328], [9.369, 5.227, 4.492], [5.569, 0.849, 0.272], [4.089, 7.759, 3.59], [2.838, 9.59, 4.57], [4.866, 5.686, 4.93], [2.587, 6.989, 5.472], [9.911, 10.851, 0.676], [2.398, 1.34, 3.377], [10.369, 1.023, 7.729], [4.713, 2.67, 2.711], [10.697, 2.123, 10.14], [1.577, 4.169, 10.076], [2.046, 8.926, 8.482], [1.894, 1.391, 5.698], [10.836, 3.309, 3.214], [7.252, 7.144, 4.326], [6.387, 1.623, 4.794], [3.605, 2.661, 0.279], [9.359, 7.202, 9.128], [7.331, 5.894, 2.072], [0.7, 7.292, 10.455], [3.961, 10.241, 1.972], [10.471, 5.213, 10.792], [3.23, 10.659, 7.078], [8.691, 0.225, 4.751], [8.086, 2.234, 10.376], [9.918, 8.103, 4.337], [10.376, 8.903, 7.323], [3.222, 3.897, 4.632], [4.343, 2.618, 6.764], [0.394, 6.442, 7.643], [2.087, 1.465, 8.419], [8.986, 6.703, 6.579], [1.714, 1.066, 0.877], [6.506, 3.608, 6.711], [0.527, 3.509, 6.171], [7.773, 9.125, 6.67]], "Si": [[7.785, 1.311, 5.548], [5.418, 3.288, 7.855], [10.026, 7.346, 7.651], [10.589, 4.88, 3.509], [10.084, 6.756, 10.503], [6.856, 5.354, 0.578], [5.461, 10.352, 10.459], [3.587, 8.252, 5.058]]}}, "run_times": ["melt and quench on the learned potential PET-MAD-S 1.6 (with VASP's single points, to correct its pressure), 6 runs (97 to 102 atoms): 5,458 to 6,808 s each on 4 vCPUs (AMD EPYC).", "r²SCAN+rVV10 relaxation in VASP, 6 runs (97 to 102 atoms): 235 to 675 s each on 16 vCPUs (AMD EPYC, Intel Xeon).", "r²SCAN response to a field in VASP, 4 runs (97 to 102 atoms): 790 to 2,011 s each on 16 vCPUs (AMD EPYC, Intel Xeon).", "r²SCAN+rVV10 force constants in VASP, 4 runs (97 to 102 atoms): 442 to 740 s each on 16 vCPUs (AMD EPYC, Intel Xeon).", "r²SCAN+rVV10 elastic constants in VASP, 5 runs (97 to 102 atoms): 672 to 1,268 s each on 16 vCPUs (AMD EPYC, Intel Xeon).", "HSE06 levels in VASP, 4 runs (97 to 102 atoms): 125 to 214 s each on 16 vCPUs (AMD EPYC).", "r²SCAN optical spectrum in VASP, 4 runs (97 to 102 atoms): 410 to 648 s each on 16 vCPUs (AMD EPYC).", "r²SCAN+rVV10 elastic constants in VASP, with no result: 618 s on 16 vCPUs (AMD EPYC)."]}